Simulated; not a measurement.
{"formula": "Cr2PtN", "space_group": "Pmmn", "property": "magnetic ground state among collinear orders", "method": {"name": "r²SCAN", "program": "dft", "known_error": "On metals of V to Ni other than oxides and halides in our tests, it told rightly whether a magnet has a net moment or is an antiferromagnet in 82 of 96, made strong magnets' net moments 14% too large on average, and gave moments to 13 of 22 that have no magnetic order. Its competing phases and elements may have used any of our builds. Put on one zero, their energies agreed within 0.13 meV per atom in nine of ten, but about one magnetic run in fifty ended in another state."}, "notes": ["The moments are spins alone, and a site's is that within a sphere whose radius is about 0.4 of its atom's shortest bond.", "A label such as Cr1 counts that element's sites, in the structure's order.", "The values with spin–orbit coupling rest on a further run, with no atom moved and the spins started along c. All the others leave it out.", "Plain r²SCAN's moments in the antiferromagnetic metals that we tested were about right where the measured ones are large, but 1 to 2 μB too high where those are about 2 μB or less. Plain r²SCAN also gives moments, small or large, to many metals that have no magnetic order."], "caution": "Some of these results are doubtful; see the notes after them.", "structure": {"origin_choice": 2, "cell": {"a": 2.827, "b": 4.028, "c": 8.235}, "sites": [["Cr", "2a", 0.25, 0.25, 0.0939], ["Cr", "2a", 0.25, 0.25, 0.7465], ["Pt", "2a", 0.25, 0.25, 0.4105], ["N", "2b", 0.25, 0.75, 0.0809]], "relaxed_in": "r²SCAN", "starting_structure": "a calculated one from the Alexandria database"}, "values": {"magnetic_order": "antiferromagnetic", "kind_of_order_is_decided_in_this_method": true, "net_moment_μB_per_formula_unit": 0.0, "site_moments_μB": {"Cr1": [2.14, -2.14], "Cr2": [2.41, -2.41], "Pt": [0.08, -0.08]}, "with_spin_orbit": {"sizes_of_spin_moments_μB": {"Cr": {"from": 2.14, "to": 2.4}}}, "without_it_on_the_same_k_points": {"sizes_of_spin_moments_μB": {"Cr": {"from": 2.15, "to": 2.41}}}, "list_of_orders": [{"order": "the ground state's order (spins opposed in all of the Cr1–Cr2 pairs at 2.78 Å, all at 2.85 Å, all at 4.02 Å, none of the Cr1–Cr1 pairs at 4.02 Å, half of the Cr2–Cr2 pairs at 4.81 Å and none of the Cr1–Cr2 pairs at 5.41 Å)", "energy_meV_per_magnetic_atom": -47}, {"order": "spins opposed in all of the Cr1–Cr2 pairs at 2.78 Å, all at 2.85 Å, all at 4.02 Å, none of the Cr1–Cr1 pairs at 4.02 Å, none of the Cr2–Cr2 pairs at 4.81 Å and all of the Cr1–Cr2 pairs at 5.41 Å", "energy_meV_per_magnetic_atom": 0}, {"order": "spins opposed in all of the Cr1–Cr2 pairs at 2.78 Å, none at 2.85 Å, none at 4.02 Å, none of the Cr1–Cr1 pairs at 4.02 Å, all of the Cr2–Cr2 pairs at 4.81 Å and none of the Cr1–Cr2 pairs at 5.41 Å", "energy_meV_per_magnetic_atom": 8.3}, {"order": "spins opposed in half of the Cr1–Cr2 pairs at 2.78 Å, none at 2.85 Å, all at 4.02 Å, all of the Cr1–Cr1 pairs at 4.02 Å, half of the Cr2–Cr2 pairs at 4.81 Å and none of the Cr1–Cr2 pairs at 5.41 Å", "energy_meV_per_magnetic_atom": 71}]}, "ground_state": {"method": "r²SCAN", "program": "dft", "energy_above_hull_meV_per_atom": 174}, "notes_on_the_results": {"notes": ["By their coarse meshes of k-points, the list's energies can be several meV off.", "The crystal's relaxation began in space group P2_1/m with 8 atoms in the primitive cell, and ended within 0.03 Å of the higher symmetry of space group Pmmn.", "Spins are opposed in all of the Cr1–Cr2 pairs at 2.79 Å and in none of the Cr1–Cr1 pairs at 2.83 Å. The pairs that N bridges at over 140° are Cr–N–Cr at 4.02 Å (174 to 180°), 2/3 opposed.", "This is the lowest state found from 29 collinear starts. The list's distances and energies, per Cr, are from rougher runs with fewer k-points, on the structure relaxed from parallel spins. With the two compared states relaxed and with the full k-points, this state lies 51 meV per Cr below the state that parallel spins led to. Some spins of a parallel start turned over by themselves, so there is no relaxed parallel state to compare with. The list leaves out further states, from +47 up."]}}